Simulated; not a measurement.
{"formula": "Sr6ScGa(BO3)6", "space_group": "R-3", "property": "Seebeck coefficient against doping and temperature", "of": {"carriers": "holes"}, "method": {"name": "Boltzmann equation at a constant relaxation time, on HSE06's bands with spin–orbit coupling, as our own script fitted them to its levels and r²SCAN's", "program": "The DFT code and BoltzTraP2 26.3.1", "known_error": "In our only tests with gaps over 1 eV in r²SCAN, on three oxides and TiCoSb, whose gaps reach 2.2 eV, it fell short of all 14 measured coefficients, typically by a third."}, "notes": ["BoltzTraP2 interpolated the bands from 61 k-points that symmetry leaves distinct, and misses further points near the edges by about 2 meV.", "Each mass is that of one parabolic band with as many holes and the same conductivity or Seebeck coefficient.", "The values without an axis are for grains of all orientations side by side.", "While one sign of carrier conducts, the coefficient depends on how the relaxation time changes with energy, and not on its length. The second set of values has scattering in proportion to the density of states, which in doped crystals missed measurements by more, nearly always falling short, and sometimes had the wrong sign.", "Doping only moves the Fermi level in the static crystal's bands, which is crude at 10²¹ per cm³. Phonon drag and polarons are left out, and whether the crystal can be so doped or so heated isn't calculated.", "The remaining notes are on the crystal's structure and ground state.", "The gap in r²SCAN is typically 20 to 30% too narrow, by our tests."], "caution": "Some of these results are doubtful; see the notes after them.", "structure": {"cell": {"a": 12.069, "c": 9.051}, "sites": [["Sr", "18f", 0.0404, 0.4721, 0.3053], ["Sc", "3a", 0, 0, 0], ["Ga", "3b", 0, 0, 0.5], ["B", "18f", 0.0559, 0.1883, 0.2367], ["O", "18f", 0.0091, 0.264, 0.188], ["O", "18f", 0.0292, 0.8766, 0.1428], ["O", "18f", 0.0463, 0.157, 0.3853]], "relaxed_in": "r²SCAN", "starting_structure": "a calculated one from the Materials Cloud three-dimensional crystals database, as copied in the data set Massive Atomic Diversity"}, "values": {"net_doping_per_cm3": [1e+18, 1e+19, 1e+20, 1e+21], "seebeck_coefficient_microvolt_per_K": {"300 K": [809, 610, 412, 218], "600 K": [856, 657, 459, 260], "900 K": [876, 677, 479, 279]}, "seebeck_coefficient_with_scattering_by_density_of_states_microvolt_per_K": {"300 K": [804, 606, 409, 224], "600 K": [861, 663, 464, 265], "900 K": [885, 686, 488, 289]}, "seebeck_coefficient_by_axis_microvolt_per_K": {"a": {"300 K": [819, 621, 423, 228], "600 K": [858, 659, 461, 261], "900 K": [875, 677, 478, 278]}, "c": {"300 K": [784, 586, 388, 193], "600 K": [850, 652, 454, 256], "900 K": [877, 679, 481, 282]}}, "conductivity_over_relaxation_time_1e18_per_ohm_m_s": {"300 K": [0.0014, 0.014, 0.14, 1.3], "600 K": [0.001, 0.01, 0.1, 0.99], "900 K": [0.00083, 0.0083, 0.083, 0.81]}, "conductivity_over_relaxation_time_by_axis_1e18_per_ohm_m_s": {"a": {"300 K": [0.0015, 0.015, 0.15, 1.4], "600 K": [0.0011, 0.011, 0.11, 1.1], "900 K": [0.00092, 0.0092, 0.091, 0.89]}, "c": {"300 K": [0.0013, 0.013, 0.13, 1.1], "600 K": [0.00083, 0.0083, 0.082, 0.78], "900 K": [0.00067, 0.0067, 0.066, 0.64]}}, "fermi_level_below_the_valence_band_top_eV": {"300 K": [-0.2, -0.14, -0.08, -0.01], "600 K": [-0.43, -0.31, -0.2, -0.07], "900 K": [-0.68, -0.5, -0.32, -0.14]}, "conductivity_mass_in_electron_masses": {"300 K": [20, 20, 20, 22], "600 K": [27, 27, 28, 28], "900 K": [34, 34, 34, 35]}, "seebeck_mass_in_electron_masses": {"300 K": [11, 11, 11, 11], "600 K": [8.3, 8.3, 8.2, 7.9], "900 K": [6.4, 6.4, 6.4, 6.2]}, "highest_power_factor_over_relaxation_time_1e10_W_per_m_K2_s": {"300 K": 6.1, "600 K": 6.7, "900 K": 6.3}, "doping_at_that_power_factor_per_cm3": {"300 K": 1e+21, "600 K": 1e+21, "900 K": 1e+21}, "seebeck_coefficient_at_that_power_factor_microvolt_per_K": {"300 K": 218, "600 K": 260, "900 K": 279}, "gap_of_these_bands_eV": 6.78}, "ground_state": {"method": "r²SCAN", "program": "dft", "energy_above_hull_meV_per_atom": 0, "magnetic_order": "none"}, "notes_on_the_results": {"notes": ["The holes are so heavy that they may hop rather than move in bands, which the calculation assumes.", "The bands are r²SCAN's, corrected by a fit to HSE06's own levels at 48 k-points. Near the edges the fit misses a point that is left out of it by about 19 meV, on average.", "The bands have a gap of 6.78 eV, against a gap of 5.36 eV in r²SCAN with spin–orbit coupling.", "Within 0.3 eV of their top, the valence bands have maxima at the zone-boundary point k = (0.5, 0, 0.5) (3 valleys), at a point near k = (1, 0, 0.05) (2 valleys, 0.04 eV lower), at the zone-boundary point k = (0, 1, 0.5) (one valley, shared by 2 bands, 0.13 eV lower) and at a point near k = (0.02, 0, 0.77) (2 valleys, 0.29 eV lower). Here k is in the reciprocal axes of the conventional cell. Near the conduction band's bottom the fit misses one of HSE06's own levels by 49 meV. Valleys with a barrier of under 15 meV between them count as one.", "The highest power factor is sought among the dopings of 10¹⁷ to 10²¹ per cm³ that give the coefficient the carriers' own sign, and leave the Fermi level within 0.5 eV of the gap. At 300, 600 and 900 K it is still rising at one of those limits."]}, "run_times": {"this_property": ["r²SCAN+SOC single point with band energies, 4 runs (32 atoms, 3×3×3 k-mesh): from 23 s (bands at 6 k-points) to 64 s (bands at 61 k-points) on 16 vCPUs (AMD EPYC), summing to 2.9 min.", "Gaussian-process model of a hybrid's correction to the bands, 4 runs: 1 to 2 s each on 4 vCPUs (AMD EPYC), summing to 7 s.", "HSE06+SOC single point with band energies, 7 runs (32 atoms, 3×3×3 k-mesh, bands at 6 k-points, light settings): 4.1 to 5.1 min each on 16 vCPUs (AMD EPYC), summing to 32 min.", "BoltzTraP2, band interpolation and Boltzmann transport (32 atoms, 23 bands, 61 irreducible k-points): 7 s on 4 vCPUs (AMD EPYC).", "BoltzTraP2, band interpolation and search for valleys (32 atoms, 23 bands, 61 irreducible k-points): 2 s on 4 vCPUs (AMD EPYC).", "Together these used 9.3 vCPU-hours."]}}